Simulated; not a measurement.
{"formula": "CeRhAs", "space_group": "Pnma", "property": "the elastic constants, and the bulk, shear and Young's moduli", "method": {"name": "small strains, starting from the crystal as relaxed in r²SCAN+D3", "program": "our DFT code", "run_in": "r²SCAN+D3", "as_run": ["Our DFT code strained the relaxed crystal, in r²SCAN+D3."], "by_quantity": ["bulk modulus: r²SCAN+D3, Hill's mean"], "in_general": "The cell is strained slightly along each independent direction, its atoms are relaxed, and the elastic constants are read from the stresses, in the ground state's own method and magnetic order. The moduli are Hill's means for a dense polycrystal at 0 K. They say how a perfect crystal gives at first, and nothing of when it yields or breaks. Our DFT code, VASP or ABINIT gives the forces and stresses, and our own scripts fit the constants to them. Outside our DFT code they also relax the atoms, and they correct VASP's stress for its cutoff."}, "notes": ["Our DFT code strained the relaxed crystal, in r²SCAN+D3."], "values": {"bulk_modulus_in_GPa": 108, "shear_modulus_in_GPa": 35, "Young's_modulus_in_GPa": 94}, "structure": {"cell": {"a": 7.568, "b": 4.398, "c": 7.144}, "sites": [["Ce", "4c", -0.0094, 0.25, 0.229], ["Rh", "4c", 0.2526, 0.25, 0.5604], ["As", "4c", 0.2824, 0.25, 0.9066]], "relaxed_in": "r²SCAN+D3", "starting_structure": "a measured one from the Crystallography Open Database"}, "notes_on_the_results": {"notes": ["Elastic constants in GPa (atoms relaxed under strains of about 1%, x along a and y in the plane of a and b, averaged over magnetic domains): C₁₁ = 109, C₁₂ = 56.6, C₁₃ = 80.5, C₂₂ = 184, C₂₃ = 158, C₃₃ = 221, C₄₄ = 32.5, C₅₅ = 38.5, C₆₆ = 42.0.", "A polycrystal, by Hill's mean: bulk modulus 108 GPa, shear modulus 34.9 GPa, Young's modulus 94.4 GPa, Poisson's ratio 0.35."]}, "run_times": {"this_calculation": ["Our DFT code, r²SCAN+D3 relaxation in a fixed cell for the elastic constants, 9 runs (24 atoms, 6×6×6 k-mesh, spin-polarised): from 6.2 min (3 steps) to 43 min (6 steps) on 16 vCPUs, summing to 2.4 h."]}}